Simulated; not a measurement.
{"formula": "HfIrPdZn", "space_group": "I-4m2", "property": "optical response and colour of a metal", "method": {"name": "r²SCAN", "program": "dft", "known_error": "In our tests on 21 metals, its reflectance near 633 nm missed the measured one by 4 percentage points in the median, but by 19 to 28 in copper, TiN and AuAl₂, and in an earlier test by 38 in VN."}, "notes": ["The spectrum is that of independent particles, without local fields or spin–orbit coupling. The free electrons' damping isn't calculated, but taken as 0.1 eV. The transitions between bands are smeared by 0.1 eV, and their lifetimes, which would smooth peaks and dips, are left out.", "A reflectance is a flat surface's at normal incidence, and the colour is that of its mirror reflection in daylight. They and ε are means over polarisations. The film is free-standing and has that mean ε, and the sunlight is AM1.5G. The sphere is far smaller than the wavelength, and a value for a range is a mean over photon energy. The dip is the lowest clear local minimum from 390 to 750 nm, and its place is only rough.", "The lowest plasmon is taken as the first energy at which ε₁ rises through zero with an ε₂ under 2, or under 5 if that zero is sharp. The strongest peak of energy loss can lie far higher. Over 8 eV ε₁ often grazes zero, so the plasmon can be many eV wide, and another zero could have counted. Its energy hasn't been tested against measurement."], "values": {"unscreened_plasma_energy_of_free_electrons_eV": 5.1, "least_unscreened_plasma_energy_over_polarisations_eV": 2.68, "polarisation_of_plasmon_and_onset": "along c", "lowest_plasmon_eV": 14.56, "interband_onset_eV": null, "reflectance_percent": {"450 nm": 50, "550 nm": 48, "633 nm": 54, "650 nm": 56}, "permittivity_at_633_nm": {"ε1": 1.5, "ε2": 19}, "dip_in_reflectance": {"wavelength_nm": 520, "reflectance_percent": 46}, "interband_ε2": {"0.5 eV": 20, "0.75 eV": 22, "1 eV": 36, "1.25 eV": 27, "1.5 eV": 22, "2 eV": 19, "3 eV": 13, "5 eV": 12}, "colour_CIELAB": {"L*": 75, "a*": 5, "b*": 0, "C*": 5}, "sunlight_absorbed_by_an_opaque_piece_percent": 41, "daylight_through_a_10_nm_film_percent": 26, "width_of_hyperbolic_range_eV": 0.0, "absorption_of_a_small_sphere_in_water_um2_per_um3": {"400 to 700 nm": 15, "700 to 1350 nm": 4.2}, "mean_interband_ε2_from_800_to_2500_nm": 26}, "structure": {"cell": {"a": 4.165, "c": 7.196}, "sites": [["Hf", "2a", 0, 0, 0], ["Ir", "2c", 0, 0.5, 0.25], ["Pd", "2d", 0, 0.5, 0.75], ["Zn", "2b", 0, 0, 0.5]], "relaxed_in": "r²SCAN", "starting_structure": "a calculated one from the Alexandria database"}, "ground_state": {"method": "r²SCAN", "program": "dft", "energy_above_hull_meV_per_atom": 54, "magnetic_order": "none"}, "notes_on_the_results": {"notes": ["The free electrons' plasma energy is 5.10 eV (2.7 across c and 8.0 along c). The plasmon is given for light polarised along c, where the crystal conducts best. That polarisation's ε₁ first rises through zero at 2.25 eV, but with an ε₂ of 9.0 that is too damped to count as a plasmon. The lowest zero that is sharp, or has little loss, is the plasmon at 14.56 eV.", "Up to 8 eV, the mean ε₂ of the transitions between bands has local peaks of 36 at 1.0 eV and 12 at 5.0 eV. For light polarised along c, the ε₂ of the transitions between bands is already over 1 at 0.3 eV, the lowest energy that is looked at, so no onset is given. A clear window, in which it stays under 1 just above the plasmon, is looked for only where the plasmon lies under 5 eV.", "At 633 nm, by axis, ε is 4.6 + 25i across c and −4.7 + 8.8i along c.", "The absorption of a small sphere of it in water has no strong, clear peak between 0.5 and 5 eV, but rises to 40 μm² per μm³ by 5 eV. The sphere's plasmon needs ε₁ near −3.5 and a small ε₂.", "From 0.36 eV to 2.25 eV, ε₁ is negative for one polarisation and positive for another, and that is the widest of several such stretches. But to count as hyperbolic it has to be larger in size than ε₂ in both, and no such range is 0.05 eV wide. Within that stretch it comes nearest at 0.80 eV, where ε is 31 + 33i across c and −75 + 20i along c."]}, "run_times": {"this_property": ["r²SCAN single point with independent-particle optics (4 atoms, 972 k-points, 486-point k-mesh for the optics, 72 bands, k·p interpolation between the k-points): 49 s on 4 vCPUs (AMD EPYC)."]}}